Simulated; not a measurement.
{"series": "Permittivity and gap: rock-salt MgO with n times 1 Sr for Mg, with its cations in a quasi-random order, stress-free", "what_changes": "the share", "about": "These values are gathered from the members' own records, and the series may have further members that aren't given here. A pair of members is compared in the methods that have both. The methods disagree on it if two put it in opposite orders, each by more than any stated margin, and it's otherwise too close to tell if one is within that margin. Signs are counted likewise. A percentage is null where the mean size is within the margin. Agreement between methods doesn't show that they're right.", "quantities": [{"quantity": "1000 over the mean static permittivity"}, {"quantity": "the permittivity between fields of ±1 MV/cm along the most polarisable axis", "methods_and_checks": [{"for": ["n = 0"], "about": "DFT in VASP at 0 K, in small ordered cells, from structures that the learned potential PET-MAD proposed. Each functional has its own relaxations. For such cells it has no check against measurements."}, {"for": ["n = 1 in 16 formula units, Mg₁₅SrO₁₆", "n = 2 in 16 formula units, Mg₁₄Sr₂O₁₆", "n = 4 in 16 formula units, Mg₁₂Sr₄O₁₆", "n = 8 in 16 formula units, Mg₈Sr₈O₁₆"], "about": "DFT in VASP at 0 K, in small ordered cells, from structures that the learned potential PET-MAD proposed. Each functional has its own relaxations. For such cells it has no check against measurements. A doped cell is one arrangement in one shape of cell, either of which can decide the sign of a change."}], "members": [{"member": "n = 0", "r²SCAN+rVV10": 9.47}, {"member": "n = 1 in 16 formula units, Mg₁₅SrO₁₆", "r²SCAN+rVV10": 12.2}, {"member": "n = 2 in 16 formula units, Mg₁₄Sr₂O₁₆", "r²SCAN+rVV10": 19.8}, {"member": "n = 4 in 16 formula units, Mg₁₂Sr₄O₁₆", "note": "The field switches it in r²SCAN+rVV10. Its own record lists a doubt.", "r²SCAN+rVV10": 70.7}, {"member": "n = 8 in 16 formula units, Mg₈Sr₈O₁₆", "note": "As the cell repeats, its added Sr atoms form an endless network of sites under 4 Å apart.", "r²SCAN+rVV10": 14.8}], "agreement": {"margin": 1.4, "all methods": {"on_each_member's_sign": {"agree": 5, "disagree": 0}, "on_each_pair's_order": {"agree": 10, "disagree": 0}}}}, {"quantity": "the gap, in eV", "methods_and_checks": [{"for": ["n = 0"], "about": "DFT in VASP at 0 K, in small ordered cells, from structures that the learned potential PET-MAD proposed. Each functional has its own relaxations, but for the hybrids and any G₀W₀, which are on the r²SCAN+rVV10 structures. Of the checks against measurements that bear on such cells, HSE06 passed 1 and missed none, as the members' records say."}, {"for": ["n = 1 in 16 formula units, Mg₁₅SrO₁₆", "n = 2 in 16 formula units, Mg₁₄Sr₂O₁₆", "n = 4 in 16 formula units, Mg₁₂Sr₄O₁₆", "n = 8 in 16 formula units, Mg₈Sr₈O₁₆"], "about": "DFT in VASP at 0 K, in small ordered cells, from structures that the learned potential PET-MAD proposed. Each functional has its own relaxations, but for the hybrids and any G₀W₀, which are on the r²SCAN+rVV10 structures. Of the checks against measurements that bear on such cells, HSE06 passed 1 and missed none, as the members' records say. A doped cell is one arrangement in one shape of cell, either of which can decide the sign of a change."}], "members": [{"member": "n = 0", "r²SCAN+rVV10": 5.75, "HSE06": 6.66, "dielectric-dependent hybrid": 8.11, "G₀W₀": 7.8}, {"member": "n = 1 in 16 formula units, Mg₁₅SrO₁₆", "r²SCAN+rVV10": 5.27, "HSE06": 6.17, "dielectric-dependent hybrid": 7.46}, {"member": "n = 2 in 16 formula units, Mg₁₄Sr₂O₁₆", "r²SCAN+rVV10": 4.91, "HSE06": 5.81, "dielectric-dependent hybrid": 6.99}, {"member": "n = 4 in 16 formula units, Mg₁₂Sr₄O₁₆", "note": "Its own record lists a doubt.", "r²SCAN+rVV10": 3.93, "HSE06": 4.89, "dielectric-dependent hybrid": 5.91}, {"member": "n = 8 in 16 formula units, Mg₈Sr₈O₁₆", "note": "As the cell repeats, its added Sr atoms form an endless network of sites under 4 Å apart.", "r²SCAN+rVV10": 3.38, "HSE06": 4.36, "dielectric-dependent hybrid": 5.31}], "agreement": {"margin": 0.02, "all methods": {"on_each_member's_sign": {"agree": 5, "disagree": 0}, "on_each_pair's_order": {"agree": 10, "disagree": 0}}, "HSE06 against r²SCAN+rVV10": {"on_each_member's_sign": {"agree": 5, "disagree": 0}, "on_each_pair's_order": {"agree": 10, "disagree": 0}, "mean_difference": 0.93, "mean_absolute_difference_as_percent_of_the_mean_size": 20.0, "mean_absolute_difference_in_changes_between_members_as_percent_of_their_mean_size": 3.6}, "dielectric-dependent hybrid against r²SCAN+rVV10": {"on_each_member's_sign": {"agree": 5, "disagree": 0}, "on_each_pair's_order": {"agree": 10, "disagree": 0}, "mean_difference": 2.11, "mean_absolute_difference_as_percent_of_the_mean_size": 45.4, "mean_absolute_difference_in_changes_between_members_as_percent_of_their_mean_size": 17.6}}}]}